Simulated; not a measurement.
{"formula": "Ni4RuAl5", "space_group": "P4/mmm", "property": "Bader charges", "method": {"name": "r²SCAN, with Bader's analysis of the density", "program": "our DFT code", "known_error": "In our tests on over 100 crystals, our DFT code's and VASP's mean charges of an element differed by 0.01 e in the median, and by about 0.3 e at most, in perchlorates, where our DFT code's match a calculation with all the electrons."}, "notes": ["Sites are numbered by element in the order of the structure's list, and are given only where an element's atoms differ by 0.05 e or more.", "A Bader charge is not an oxidation state: in a salt it's usually smaller, and in an alloy it also counts how the atoms share the space.", "Our own script averages the atoms' charges, and gives any maximum of the density on a bond between two like atoms of a non-metal or metalloid to those atoms.", "Electrons between the atoms, as in an electride, count as an atom's unless the density has a maximum there."], "values": {"mean_charges_e": {"Ni": -1.75, "Ru": -2.49, "Al": 1.9}, "charges_of_unlike_sites_e": {"Ni1": -1.68, "Ni2": -1.82, "Al1": 1.79, "Al2": 2.02, "Al3": 1.83}, "mean_basin_volumes_Å3": {"Ni": 17.6, "Ru": 22.0, "Al": 5.7}}, "structure": {"cell": {"a": 2.921, "c": 14.179}, "sites": [["Ni", "2g", 0, 0, 0.2047], ["Ni", "2g", 0, 0, 0.4003], ["Ru", "1a", 0, 0, 0], ["Al", "1d", 0.5, 0.5, 0.5], ["Al", "2h", 0.5, 0.5, 0.1028], ["Al", "2h", 0.5, 0.5, 0.3027]], "relaxed_in": "r²SCAN", "starting_structure": "a calculated one from the Alexandria database"}, "ground_state": {"method": "r²SCAN", "program": "our DFT code", "energy_above_hull_meV_per_atom": 27, "magnetic_order": "none"}, "run_times": {"this_property": ["Our DFT code, r²SCAN single point with Bader charges (10 atoms, 864 k-points): 27 s on 4 vCPUs (AMD EPYC)."]}}